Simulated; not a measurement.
{"formula": "BeCN2", "space_group": "I-4m2", "property": "point defect", "of": {"defect": "O on N's site"}, "method": {"name": "r²SCAN supercell at one k-point, searched from several starting structures in PBEsol, relaxed in VASP, given its energies by single points in our DFT code, corrected for its size, and set against HSE06's band edges", "program": "VASP 6.6.1 for the supercells' structures, with our DFT code for their energies, our DFT code for the band edges and the permittivity, and pydefect 0.10.1 for the correction", "known_error": "Twenty donors' levels were 0.15 eV from measured ones on average, but the seven deeper than 0.1 eV were 0.4 off and the worst 1.4; formation energies were 0.5 eV off for Schottky and Frenkel pairs, nearly all in halides, and a like calculation of neutral oxygen vacancies was 0.8 eV off. All those tests but the oxygen vacancies' had VASP's energies for the supercells, and not our DFT code's. The cells weren't relaxed again in our DFT code, which would usually change the energies only slightly. A capture's relaxation and emission peak are more sensitive to that."}, "notes": ["Charges from +1 to −3 were calculated, in a supercell of 80 atoms whose images lie 9.5 Å apart. There, at one mean-value k-point, away from Γ, VASP relaxed 14 defect structures with PBEsol, and then, with r²SCAN, the best at each charge that the defect held. A relaxation stops, often at its first step in the second functional, once it is predicted to gain under 4 meV more in the first or 8 meV in the second, and that gain is counted. One that runs out of steps may have up to 50 meV left. The size correction (after Kumagai and Oba) uses a static permittivity of 4.4 to 10.4 by axis.", "The remaining notes are on the crystal's structure and ground state.", "The gap in r²SCAN is typically 20 to 30% too narrow, by our tests."], "caution": "Some of these results are doubtful; see the notes after them.", "structure": {"cell": {"a": 2.97, "c": 8.571}, "sites": [["Be", "2a", 0, 0, 0], ["C", "2c", 0, 0.5, 0.25], ["N", "4f", 0, 0.5, 0.1076]], "relaxed_in": "r²SCAN", "starting_structure": "a calculated one from the Alexandria database"}, "values": {"host_band_gap_eV": 5.01, "stable_charges": [1, -1, -2, -3], "transition_levels": [{"charges": "+1/-1", "above_valence_band_eV": 2.27, "below_conduction_band_eV": 2.73}, {"charges": "-1/-2", "above_valence_band_eV": 4.51, "below_conduction_band_eV": 0.5}, {"charges": "-2/-3", "above_valence_band_eV": 5.0, "below_conduction_band_eV": 0.01}], "formation_energy_with_fermi_level_at_valence_band_top_eV": {"+1": 1.02, "0": 3.67, "-1": 5.57, "-2": 10.07, "-3": 15.07}, "formation_energy_with_fermi_level_in_mid_gap_eV": 3.06, "growth_for_these_energies": {"chemical_potentials_from_elements_at_0_K_eV": {"O": -3.98, "N": -0.09}, "in_equilibrium_with": ["elemental C", "solid Be₃N₂ from the Materials Project", "solid BeO from the Materials Project"]}, "unpaired_electrons": {"+1": 0, "-1": 0, "-2": 1, "-3": 0}, "capture_of_a_carrier": {"charge_before": 0, "captures": "hole", "zero_phonon_line_eV": 2.64, "relaxation_energy_eV": null, "mean_phonon_energy_meV": null, "huang_rhys_factor": null, "classical_barrier_to_nonradiative_capture_eV": null, "emission_peak_if_radiative_eV": null, "emission_width_at_300_K_eV": null}}, "ground_state": {"method": "r²SCAN", "program": "our DFT code", "energy_above_hull_meV_per_atom": 57, "magnetic_order": "none"}, "notes_on_the_results": {"notes": ["Aligned by the mean electrostatic potential, HSE06's valence-band top lies 0.53 eV below r²SCAN's, and its conduction-band bottom 0.35 eV above r²SCAN's, whose gap is 4.12 eV with the supercell's settings. Unless it is said below, a deep level stays put while those edges move, so its depth changes by that edge's shift.", "The formation energies and levels are from single points in our DFT code with r²SCAN, at the same k-point, on the structures that VASP relaxed: the perfect cell's and the defect's at charges of +1, 0, −1, −2 and −3. The elements' energies are our DFT code's too, as the chemical potentials are. The structures, the spins, the orbitals that decide which states count and the relaxation that follows a capture are VASP's. So are r²SCAN's own gap and band edges above, and the energy by which the perfect crystal traps a carrier, which therefore compares only roughly with the energies here.", "The level (+1/−1) takes more than one electron at once (negative U), and there the charge 0 lies 0.37 eV higher.", "At a charge of +1, it has 1 C at 1.22 Å, where N had 1 C at 1.22 Å. At a charge of −1, it has 1 C at 1.39 Å and 2 Be at 1.70 Å, where N had 1 C at 1.22 Å and 2 Be at 1.75 Å, and 2 C atoms have moved 0.7 Å off their sites. At a charge of −2, with one unpaired electron and 67% of the atoms' spin on two N and one C, it has 1 C at 1.44 Å and 2 Be at 1.64 Å, where N had 1 C at 1.22 Å and 2 Be at 1.75 Å, and 2 C atoms have moved 0.7 to 0.8 Å off their sites. At a charge of −3, it has 1 C at 1.54 Å and 2 Be at 1.60 Å, where N had 1 C at 1.22 Å and 2 Be at 1.75 Å, and 3 C atoms have moved 0.8 Å off their sites.", "By these energies the crystal can't form from N₂ at 1000 K and 1 bar (−1.03 eV for N), so the growth that needs the least of that gas is taken, whether or not it is the best.", "At a charge of 0 the defect can capture a hole from the valence-band top, which frees 2.64 eV. The energy that the atoms then give to phonons is uncertain, since before they move the captured carrier may lie partly in a band, so it isn't given, and nor is what follows from it. Any error in HSE06's gap passes into these energies. This capture is at the level (+1/0), 2.64 eV above the valence-band top and 2.36 eV below the conduction-band bottom. That isn't among the levels above, since the state at a charge of 0 misses being stable by 0.37 eV where it comes nearest. In that state, with one unpaired electron and 72% of the atoms' spin on one N, it has 1 C at 1.37 Å and 2 Be at 1.72 Å, where N had 1 C at 1.22 Å and 2 Be at 1.75 Å, and 2 C atoms have moved 0.7 Å off their sites.", "That near the conduction-band bottom, and at so high a charge, (−2/−3) may not lie in the gap at all, given the error of the correction for the cell's size.", "The size correction reaches 2.7 eV, so the energy at a charge of −3 is less sure. The level (−2/−3) lies inside r²SCAN's own conduction band, and would leave the gap if it moved with that edge to HSE06's. By this method, the last electron at a charge of −2 and −3 is bound hardly more deeply, if at all, than one that traps itself in the perfect crystal, which gains perhaps 0.74 eV with its self-interaction avoided. So it may belong or pass to the host, and those charges may not be stable. Only the nearest neighbours are listed, so longer bonds may be left out. HSE06 often makes so wide a gap too narrow, by a few tenths of an eV or, in the widest, by over 2 eV, so levels may lie further from one edge or both than is given, and one just inside the true gap may be missed. The edges' error also passes into the formation energies of charged states, and of those with a shallow or localised carrier.", "The remaining notes are on the crystal's structure and ground state.", "The crystal lies 57 meV per atom above another structure of this formula, one from our own calculations in space group Cmc2_1."]}, "run_times": {"this_property": ["Our DFT code, r²SCAN single point (4 atoms, 243 k-points): 4 s on 4 vCPUs (AMD EPYC).", "Our DFT code, HSE06 single point with band energies (4 atoms, 147 k-points, bands at 4 k-points): 41 s on 16 vCPUs (AMD EPYC).", "Our DFT code, r²SCAN single point with band energies (4 atoms, 512 k-points, bands at 4 k-points): 4 s on 4 vCPUs (AMD EPYC).", "Our DFT code, r²SCAN DFPT Γ-point phonons, permittivity and Born charges with their ground state (4 atoms, 243 k-points, further k-points of its own for the field's response): 11 s on 4 vCPUs (AMD EPYC).", "pydefect, finite-size charge corrections, 17 runs: 4 to 9 s each on 4 vCPUs (AMD EPYC), summing to 1.7 min.", "Our DFT code, r²SCAN single point, 6 runs (80 atoms, 1 k-point): from 9 s (charged cell) to 24 s on 4 vCPUs (Intel Xeon), summing to 91 s.", "Its runs, timed or not, include those on the perfect crystal, and any on an element, but not those behind its hull of competing phases."]}}